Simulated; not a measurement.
{"formula": "Y2ScSn2", "space_group": "P4/mbm", "property": "relaxed structure and formation energy", "method": {"name": "r²SCAN", "program": "dft", "known_error": "On alloys and other crystals with few anions or none in our tests, it missed measured formation enthalpies by 0.05 eV per atom and volumes by 1.5% on average. Its competing phases and elements may have used any of our builds. Put on one zero, their energies agreed within 0.13 meV per atom in nine of ten, but about one magnetic run in fifty ended in another state."}, "notes": ["A learned potential took the relaxation's first steps, and DFT finished it. No distortion of lower symmetry was looked for, except any that an order of spins or orbitals brings, so the crystal may be unstable against one.", "The values with spin–orbit coupling rest on a further run, with no atom moved and the spins started along c. All the others leave it out.", "The hull is built from a list of measured and predicted phases of these elements, in the same method. Most of those were relaxed by a learned potential and then loosely by DFT, which in a few left the potential's cell as it was.", "In our tests the cohesive energies of 22 transition metals missed by 0.4 eV per atom on average, and a compound carries its elements' errors in proportion.", "The states at the Fermi level are averaged over about 0.1 eV.", "Our list of phases has no other structure of this formula, so none was compared.", "r²SCAN puts grey tin, the reference for Sn, about 0.1 eV per atom too far below white tin, the metal (against the real difference in Mehl et al., arXiv:2010.07168). So a metal's formation energy can be about 0.1 eV too high for each Sn atom, as our fit to measured intermetallics also finds, with a wide scatter. That changes its energy above the hull only where elemental Sn is a competing phase."], "caution": "Some of these results are doubtful; see the notes after them.", "structure": {"cell": {"a": 7.75, "c": 4.481}, "sites": [["Y", "4g", 0.1709, 0.6709, 0], ["Sc", "2b", 0, 0, 0.5], ["Sn", "4h", 0.3653, 0.8653, 0.5]], "relaxed_in": "r²SCAN", "before_relaxation": {"source": "a calculated one from the Alexandria database", "space_group": "P4/mbm", "cell": {"a": 7.762, "c": 4.479}, "sites": [["Y", "4g", 0.1702, 0.6702, 0], ["Sc", "2b", 0, 0, 0.5], ["Sn", "4h", 0.3646, 0.8646, 0.5]]}}, "values": {"formation_energy_eV_per_atom": -0.792, "energy_above_hull_meV_per_atom": 61, "cohesive_energy_eV_per_atom": 4.55, "band_gap_eV": 0.0, "states_at_fermi_level_per_eV_per_atom": 0.75, "unenhanced_sommerfeld_coefficient_mJ_per_K2_per_mol_of_atoms": 1.77, "density_g_per_cm3": 5.68, "volume_Å3_per_atom": 26.91, "magnetic_order": "ferromagnetic", "kind_of_order_is_decided_in_this_method": false, "net_moment_μB_per_formula_unit": 0.35, "formation_energy_with_spin_orbit_eV_per_atom": -0.793, "band_gap_with_spin_orbit_eV": 0.0, "dimensions_of_bonding": 3, "is_polar": false, "nearest_neighbours_Å": {"Sn–Sn": 2.95, "Sc–Sn": 3.02, "Y–Sn": 3.09}, "neighbours": {"Y": "6 Sn (2 at 3.09 and 4 at 3.27 Å), 4 Sc at 3.64 Å and 1 Y at 3.75 Å", "Sc": "4 Sn at 3.02 Å and 8 Y at 3.64 Å", "Sn": "1 Sn at 2.95 Å, 2 Sc at 3.02 Å and 6 Y (2 at 3.09 and 4 at 3.27 Å)"}, "lowest_mixture_of_other_formulas": [{"formula": "Y3Sc2Sn3", "space_group": "P6_3/mcm", "share_of_atoms": 0.582, "formation_energy_eV_per_atom": -0.837, "structure_is_by_analogy": true}, {"formula": "Y4Sn3", "space_group": "I-43d", "share_of_atoms": 0.255, "formation_energy_eV_per_atom": -0.887, "structure_is_by_analogy": true}, {"formula": "Y2Sc3Sn4", "space_group": "P2_1/c", "share_of_atoms": 0.164, "formation_energy_eV_per_atom": -0.85, "structure_is_from": "Alexandria"}], "energy_above_that_mixture_meV_per_atom": 61}, "notes_on_the_results": {"notes": ["The formation energy is relative to hcp Y (ferromagnetic in r²SCAN, unlike the real metal; the moments lower that metal by about 40 meV per Y atom), hcp Sc (ferromagnetic in r²SCAN, unlike the real metal; the moments lower that metal by about 40 meV per Sc atom) and grey Sn.", "The magnetic order is undecided, since the lowest states are too close to rank with confidence. DFT often gives a metal weak moments that the real one lacks, so this one's may not be real.", "Its states at the Fermi level have no value with spin–orbit coupling, since the ground state and the further runs with it and without it don't all have the same net moment, which may or may not be the coupling's doing."]}, "run_times": {"relaxation_and_ground_state": ["The learned potential PET-MAD, first guess at the structure, which DFT may not use (10 atoms): 12 s on 4 vCPUs (AMD EPYC).", "r²SCAN single point, 7 runs (10 atoms): from 8 s (160 k-points, light settings) to 22 s (192 k-points, spin-polarised, light settings) on 4 vCPUs (AMD EPYC), summing to 1.8 min.", "r²SCAN single point, 4 runs (spin-polarised): from 19 s (10 atoms, 350 k-points) to 83 s (20 atoms, 96 k-points, light settings) on 16 vCPUs (AMD EPYC), summing to 2.5 min.", "r²SCAN relaxation (10 atoms, 160 k-points, spin-polarised, 5 steps): 23 s on 16 vCPUs (AMD EPYC).", "r²SCAN single point with band energies (10 atoms, 350 k-points, bands at 90 k-points, spin-polarised): 15 s on 16 vCPUs (AMD EPYC).", "r²SCAN single point with density of states, 2 runs (10 atoms, 64 k-points, 512-point k-mesh for the density of states, spin-polarised): 16 to 18 s each on 16 vCPUs (AMD EPYC).", "r²SCAN+SOC single point with density of states (10 atoms, 64 k-points, 512-point k-mesh for the density of states): 41 s on 16 vCPUs (AMD EPYC).", "Together these used 78 vCPU-minutes."]}}